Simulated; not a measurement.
{"formula": "CuCoF5", "space_group": "C2/c", "property": "Bader charges", "method": {"name": "r²SCAN+U (U = 3 eV on Cu and 2.3 eV on Co), with Bader's analysis of the density", "program": "our DFT code", "known_error": "In our tests on over 100 crystals, our DFT code's and VASP's mean charges of an element differed by 0.01 e in the median, and by about 0.3 e at most, in perchlorates, where our DFT code's match a calculation with all the electrons."}, "notes": ["A Bader charge is not an oxidation state: in a salt it's usually smaller, and in an alloy it also counts how the atoms share the space.", "Our own script averages the atoms' charges, and gives any maximum of the density on a bond between two like atoms of a non-metal or metalloid to those atoms.", "The remaining notes are on the crystal's structure and ground state.", "In our tests on five chlorides and bromides, the gap in r²SCAN with a U was up to 1.5 eV too narrow. We have tested no fluoride, whose gap may be several eV too narrow.", "r²SCAN+U can choose the wrong magnetic order, or give one to a crystal that really has none.", "Where Cu is beyond divalent, the gap and the moments can be false: r²SCAN with a U gave both to LaCuO₃, whose films are paramagnetic metals (Wang et al., arXiv:2504.07369, 2025)."], "structure": {"cell": {"a": 6.932, "b": 7.353, "c": 7.446, "beta": 113.34}, "sites": [["Cu", "4a", 0, 0, 0], ["Co", "4b", 0, 0.5, 0], ["F", "4e", 0, 0.4455, 0.25], ["F", "8f", 0.0261, 0.2525, 0.9658], ["F", "8f", 0.1962, 0.0324, 0.3829]], "relaxed_in": "r²SCAN+U (U = 3 eV on Cu and 2.3 eV on Co)", "starting_structure": "a guess, made by putting other elements into another crystal's structure, and relaxing or resizing it with learned potentials"}, "values": {"mean_charges_e": {"Cu": 1.46, "Co": 2.03, "F": -0.7}, "mean_basin_volumes_Å3": {"Cu": 10.4, "Co": 7.1, "F": 13.9}}, "ground_state": {"method": "r²SCAN+U", "program": "our DFT code", "energy_above_hull_meV_per_atom": 22, "magnetic_order": "antiferromagnetic"}, "run_times": {"this_property": ["Our DFT code, r²SCAN+U single point with Bader charges (14 atoms, 243 k-points, spin-polarised): 66 s on 16 vCPUs (AMD EPYC)."]}}